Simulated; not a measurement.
{"formula": "Mn3Al2Ge", "space_group": "Cmmm", "property": "magnetic ground state among collinear orders", "method": {"name": "r²SCAN", "program": "dft", "known_error": "On metals of V to Ni other than oxides and halides in our tests, it told rightly whether a magnet has a net moment or is an antiferromagnet in 82 of 96, made strong magnets' net moments 14% too large on average, and gave moments to 13 of 22 that have no magnetic order. Its competing phases and elements may have used one too. Put on one zero, their energies agreed within 0.13 meV per atom in nine of ten, but about one magnetic run in fifty ended in another state."}, "notes": ["The moments are spins alone, and a site's is that within a sphere whose radius is about 0.4 of its atom's shortest bond.", "A label such as Mn1 counts that element's sites, in the structure's order.", "r²SCAN can give a metal moments that are too large, or that the real one lacks, and can choose the wrong order.", "r²SCAN's large moments on Mn made several metals' volumes over 5% too large in our tests."], "caution": "Some of these results are doubtful; see the notes after them.", "values": {"magnetic_order": "antiferromagnetic", "kind_of_order_is_decided_in_this_method": true, "net_moment_μB_per_formula_unit": 0.0, "site_moments_μB": {"Mn1": [3.24, -3.24], "Mn2": [3.21, -3.21]}, "list_of_orders": [{"order": "the ground state's order (spins opposed in none of the Mn1–Mn2 pairs at 2.68 Å, none of the Mn2–Mn2 pairs at 2.68 Å and all of the Mn1–Mn1 pairs at 3.70 Å)", "energy_meV_per_magnetic_atom": -39}, {"order": "spins opposed in all of the Mn1–Mn2 pairs at 2.68 Å, all of the Mn2–Mn2 pairs at 2.68 Å and none of the Mn1–Mn1 pairs at 3.70 Å", "energy_meV_per_magnetic_atom": -17.6}, {"order": "spins opposed in all of the Mn1–Mn2 pairs at 2.68 Å, none of the Mn2–Mn2 pairs at 2.68 Å and none of the Mn1–Mn1 pairs at 3.70 Å", "energy_meV_per_magnetic_atom": -13.0}, {"order": "parallel spins", "energy_meV_per_magnetic_atom": 0}]}, "structure": {"cell": {"a": 3.901, "b": 11.731, "c": 3.64}, "sites": [["Mn", "2a", 0, 0, 0], ["Mn", "4i", 0, 0.3339, 0], ["Al", "4j", 0, 0.1689, 0.5], ["Ge", "2c", 0.5, 0, 0.5]], "relaxed_in": "r²SCAN", "starting_structure": "a calculated one from the Alexandria database"}, "ground_state": {"method": "r²SCAN", "program": "dft", "energy_above_hull_meV_per_atom": 20}, "notes_on_the_results": {"notes": ["By their coarse meshes of k-points, the list's energies can be several meV off.", "The crystal's relaxation moved far from the starting structure.", "Spins are parallel out to 2.77 Å, and opposed in all of the Mn1–Mn1 pairs at 3.64 Å and in all of the Mn2–Mn2 pairs at 3.64 Å. The spins form alternating (001) layers, 3.6 Å apart.", "This is the lowest state found from 20 collinear starts. The list's distances and energies, per Mn, are from rougher runs with fewer k-points, on the structure relaxed from parallel spins. With the two compared states relaxed and with the full k-points, this state lies 74 meV per Mn below parallel spins. The list leaves out further states, from −2.7 up."]}}